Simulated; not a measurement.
{"formula": "BaAl(BO3)F2", "space_group": "P-62c", "property": "Bader charges", "method": {"name": "r²SCAN, with Bader's analysis of the density", "program": "our DFT code", "known_error": "In our tests on over 100 crystals, our DFT code's and VASP's mean charges of an element differed by 0.01 e in the median, and by about 0.3 e at most, in perchlorates, where our DFT code's match a calculation with all the electrons."}, "notes": ["A Bader charge is not an oxidation state: in a salt it's usually smaller, and in an alloy it also counts how the atoms share the space.", "Our own script averages the atoms' charges, and gives any maximum of the density on a bond between two like atoms of a non-metal or metalloid to those atoms.", "The remaining notes are on the crystal's structure and ground state.", "The gap in r²SCAN is typically 20 to 30% too narrow, by our tests."], "values": {"mean_charges_e": {"Ba": 1.72, "Al": 2.59, "B": 2.42, "O": -1.65, "F": -0.89}, "mean_basin_volumes_Å3": {"Ba": 22.7, "Al": 3.3, "B": 1.4, "O": 14.2, "F": 13.4}}, "structure": {"cell": {"a": 4.887, "c": 9.372}, "sites": [["Ba", "2a", 0, 0, 0], ["Al", "2c", "1/3", "2/3", 0.25], ["B", "2d", "2/3", "1/3", 0.25], ["O", "6h", 0.3828, 0.0556, 0.25], ["F", "4f", "1/3", "2/3", 0.0538]], "relaxed_in": "r²SCAN", "starting_structure": "a calculated one from the Materials Project"}, "ground_state": {"method": "r²SCAN", "program": "our DFT code", "energy_above_hull_meV_per_atom": 0, "magnetic_order": "none"}, "run_times": {"this_property": ["Our DFT code, r²SCAN single point with Bader charges (16 atoms, 256 k-points): 25 s on 4 vCPUs (AMD EPYC)."]}}